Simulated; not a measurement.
{"formula": "LiNiAcF6", "space_group": "P312", "property": "orbital make-up of the electronic states", "method": {"name": "r²SCAN+U (U = 2.4 eV on Ni), with Löwdin's projections of the states", "program": "our DFT code", "known_error": "In our tests on eleven compounds of Cr to Ni, VASP's U, which acts on other orbitals than our DFT code's, gave the d states 1 to 9 points more of the valence edge, in one made the lowest empty state another band's, and moved the d states' centre up by up to 0.4 eV and the anion's p down by up to 0.6 in the five where those were compared, while another choice of orbitals often changes a share by 10 to 60% of itself."}, "notes": ["Our DFT code projects the states on free atoms' orbitals, made orthogonal by Löwdin's method, and our own script averages over energy, so counts and shares are approximate.", "A shell's centre is the mean energy of the middle 80% of its filled states, over all its element's atoms, and its marks are the means around their 10% and 90% points. Its count includes its share of the bonds, so a formally empty shell has one too.", "What a shell has below the lowest energy that is counted, as in the 2s bands of N, O and F, is left out, so its count can be short.", "Energies are from the valence-band top, and states are counted down to −12 eV. A shell may have gaps between its marks, so its centre is a mean and needn't be a level. Weight in a distant band can pull a mark far out, and the centre too.", "The U lowers the filled states of the shell that it acts on and raises the empty ones, so these figures depend on its size.", "The shares of the highest filled and the lowest empty state are means over any states that are degenerate with them. Those within 0.3 eV can differ, since a flatter band nearby can outweigh that state.", "The rest of the states lies in shells that aren't named, such as most elements' outer s, or in no orbital, as between the atoms. Most metals' empty p shells aren't projected on, so their neighbours' counts and shares take in part of that weight.", "The d shell of Ac is wide enough to take in part of the neighbours' states, so its weight in the filled states can be too high.", "The f shell of Ac is empty in the free atom, so its count is mixed in from other states, and its weight in the filled states depends much on the projection.", "The values leave out spin–orbit coupling.", "The remaining notes are on the crystal's structure and ground state.", "In our tests on five chlorides and bromides, the gap in r²SCAN with a U was up to 1.5 eV too narrow. We have tested no fluoride, whose gap may be several eV too narrow.", "r²SCAN+U can choose the wrong magnetic order, or give one to a crystal that really has none."], "caution": "The crystal's structure or ground state is in some doubt; see the notes after the results.", "values": {"filled_shells": {"Ni 3d": {"electrons_per_atom": 8.1, "centre_eV": -1.36, "lower_mark_eV": -4.4, "upper_mark_eV": -0.1}, "Ac 6d": {"electrons_per_atom": 0.8, "centre_eV": -3.24, "lower_mark_eV": -4.3, "upper_mark_eV": -1.7}, "Ac 5f": {"electrons_per_atom": 0.4, "centre_eV": -2.72, "lower_mark_eV": -4.0, "upper_mark_eV": -1.3}, "F 2p": {"electrons_per_atom": 5.7, "centre_eV": -2.68, "lower_mark_eV": -4.1, "upper_mark_eV": -1.4}}, "shares_within_0.3_eV_of_the_valence_band_top_percent": {"Ni 3d": 70, "F 2p": 28, "Ac 6d": 1, "the rest": 1}, "shares_within_0.3_eV_of_the_conduction_band_bottom_percent": {"Ni 3d": 88, "F 2p": 8, "Ac 6d": 2, "the rest": 2}, "shares_of_the_highest_filled_state_percent": {"Ni 3d": 77, "F 2p": 22, "the rest": 1}, "shares_of_the_lowest_empty_state_percent": {"Ni 3d": 87, "F 2p": 7, "Ac 6d": 3, "Ac 5f": 1, "the rest": 3}, "other_spins_edge_below_the_valence_band_top_eV": 0.15, "other_spins_edge_above_the_conduction_band_bottom_eV": 0.47, "top_and_bottom_have_opposite_spins": false}, "structure": {"cell": {"a": 5.217, "c": 5.28}, "sites": [["Li", "1a", 0, 0, 0], ["Ni", "1c", "1/3", "2/3", 0], ["Ac", "1f", "2/3", "1/3", 0.5], ["F", "6l", 0.0374, 0.3362, 0.2168]], "relaxed_in": "r²SCAN+U (U = 2.4 eV on Ni)", "starting_structure": "a calculated one from the Alexandria database"}, "ground_state": {"method": "r²SCAN+U", "program": "our DFT code", "energy_above_hull_meV_per_atom": 75, "magnetic_order": "ferromagnetic", "kind_of_order_is_decided_in_this_method": false}, "notes_on_the_results": {"notes": ["The remaining notes are on the crystal's structure and ground state.", "The magnetic order is undecided, since the lowest states are too close to rank with confidence.", "The gap depends on the order: in r²SCAN+U and on the same k-points, another state, with opposed spins and no net moment, has a gap that is 0.05 eV wider."]}, "run_times": {"this_property": ["Our DFT code, r²SCAN+U single point with density of states (9 atoms, 180 k-points, 1,584-point k-mesh for the density of states, spin-polarised): 55 s on 16 vCPUs (Intel Xeon)."]}}